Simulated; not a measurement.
{"formula": "Sc3Hf5N8", "space_group": "R-3m", "property": "electric field gradients and quadrupole couplings", "method": {"name": "r²SCAN", "program": "dft", "known_error": "In our tests on 74 crystals, 83 quadrupole couplings of various elements lay typically 10% from the measured ones, and within 25% four times in five, though small ones can be far off."}, "notes": ["The gradients are for atoms at rest. Vzz is the tensor's principal value of largest size. A coupling is the size of eQVzz/h, for the isotope's tabulated quadrupole moment Q (Stone, IAEA, INDC(NDS)-0833, 2021). A site's number counts its element's sites in the structure's order.", "Spin–orbit coupling is left out, which can move the gradients at and beside Hf. In our tests it moved some heavy elements' by next to nothing, and Bi's in Bi₂Se₃ by over half."], "caution": "Some of these results are doubtful; see the notes after them.", "structure": {"cell": {"a": 6.38, "c": 15.637}, "sites": [["Sc", "9d", 0.5, 0, 0.5], ["Hf", "3a", 0, 0, 0], ["Hf", "3b", 0, 0, 0.5], ["Hf", "9e", 0.5, 0, 0], ["N", "6c", 0, 0, 0.2516], ["N", "18h", 0.166, 0.834, 0.584]], "relaxed_in": "r²SCAN", "starting_structure": "a calculated one from the Alexandria database"}, "values": {"sites": {"Sc": {"Vzz_1e21_V_per_m2": 0.02}, "Hf1": {"Vzz_1e21_V_per_m2": -0.03}, "Hf2": {"Vzz_1e21_V_per_m2": 0.18, "asymmetry": 0.0, "isotope": "177Hf", "quadrupole_coupling_size_MHz": 14.3, "highest_NQR_line_MHz": 3.07}, "Hf3": {"Vzz_1e21_V_per_m2": -1.41, "asymmetry": 0.08, "isotope": "177Hf", "quadrupole_coupling_size_MHz": 115, "highest_NQR_line_MHz": 24.6}, "N1": {"Vzz_1e21_V_per_m2": 0.0}, "N2": {"Vzz_1e21_V_per_m2": 0.09, "asymmetry": 0.01, "isotope": "14N", "quadrupole_coupling_size_MHz": 0.046, "highest_NQR_line_MHz": 0.035}}}, "ground_state": {"method": "r²SCAN", "program": "dft", "energy_above_hull_meV_per_atom": 1, "magnetic_order": "none"}, "notes_on_the_results": {"notes": ["At Sc, a coarser mesh of k-points changes the gradient by 145%.", "At N1, Vzz is under 0.005 in size, and is counted as zero.", "At Hf1, Hf2, Hf3 and N2, a coarser mesh of k-points may change the gradient by up to a quarter, or by 0.04 × 10²¹ V/m² where it is small.", "At Sc the asymmetry comes out as 0.88, with Vzz along c, and 45Sc's coupling and highest NQR line as 0.133 and 0.026 MHz. Only Vzz is given as a value, and it shows only that the gradient is near zero, since in a metal so small a one may be mostly the k-mesh's noise.", "At Hf1 the asymmetry comes out as 0.00, and 177Hf's coupling and highest NQR line as 2.42 and 0.519 MHz. Only Vzz is given as a value, and it shows only that the gradient is near zero, since in a metal so small a one may be mostly the k-mesh's noise.", "Where the asymmetry is near 1, Vzz's sign and axis say little."]}, "run_times": {"this_property": ["r²SCAN single point with electric field gradients, 2 runs (16 atoms): 9 s (8×8×8 k-mesh) and 14 s (1,024 k-points) on 16 vCPUs (AMD EPYC)."]}}